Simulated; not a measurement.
{"formula": "Cu2ZnSiSe2S2", "space_group": "C2", "property": "point defect", "of": {"defect": "F on S's site"}, "method": {"name": "HSE06 supercell at one k-point, with the atoms held where r²SCAN left them after a search in PBEsol, and corrected for its size", "program": "VASP 6.6.1, with our DFT code for the band gap and the permittivities, and pydefect 0.10.1 for the correction"}, "notes": ["Charges from +1 to −1 were calculated, in a supercell of 48 atoms whose images lie 10.1 Å apart. There, at one mean-value k-point, away from Γ, VASP relaxed eleven defect structures with PBEsol, and then, with r²SCAN, the best at each charge that the defect held. A relaxation stops, often at its first step in the second functional, once it is predicted to gain under 4 meV more in the first or 8 meV in the second, and that gain is counted. One that runs out of steps may have up to 50 meV left. The size correction (after Kumagai and Oba) uses a static permittivity of 9.2 to 10.2 by axis.", "Only the nearest neighbours are listed, so longer bonds may be left out.", "The remaining notes are on the crystal's structure and ground state.", "r²SCAN puts Cu's and Ag's filled d levels too high, so such a compound's gap is typically 0.6 to 1.1 eV too narrow, and can close."], "values": {"host_band_gap_eV": 2.06, "stable_charges": [1, -1], "transition_levels": [{"charges": "+1/-1", "above_valence_band_eV": 1.54, "below_conduction_band_eV": 0.52}]}, "structure": {"cell": {"a": 12.006, "b": 5.363, "c": 5.373, "beta": 116.04}, "sites": [["Cu", "4c", 0.2502, 0, 0.2811], ["Zn", "2a", 0, 0.4911, 0], ["Si", "2b", 0, 0.0148, 0.5], ["Se", "4c", 0.1277, 0.7682, 0.8631], ["S", "4c", 0.1204, 0.2381, 0.3859]], "relaxed_in": "r²SCAN", "starting_structure": "a calculated one from the Open Quantum Materials Database"}, "ground_state": {"method": "r²SCAN", "program": "our DFT code", "energy_above_hull_meV_per_atom": 10, "magnetic_order": "none"}, "notes_on_the_results": {"notes": ["VASP then ran HSE06 on three of the defect's structures and on the perfect cell, with the atoms held. Those are the states that were stable in r²SCAN or might become so, and the hybrid hasn't tested any other charge. The valence-band top is the perfect cell's highest level, moved by r²SCAN's step from its k-point to the true top, and the gap of 2.1 eV is HSE06's by our DFT code.", "As the Fermi level rises through the gap, the defect's charge goes from +1 to −1. (+1/−1) lies 1.54 eV above the valence-band top and 0.52 eV below the conduction-band bottom. It takes more than one electron at once (negative U), and there the charge 0 lies 0.49 eV higher by a hydrogen-like estimate.", "Counting from the valence-band top, the study from r²SCAN's energies, in the same gap, has (+1/−1) at 1.45 eV.", "At a charge of +1, it has 1 Si at 1.62 Å, where S had 1 Si at 2.16 Å, 2 Cu at 2.27 Å and 1 Zn at 2.37 Å (of which 2 Cu are now 3.28 to 3.34 Å away and 1 Zn is now 3.09 Å away), and lies 0.7 Å off the site. At a charge of −1, it has 1 Zn at 1.97 Å and 2 Cu at 2.15 to 2.20 Å, where S had 1 Si at 2.16 Å, 2 Cu at 2.27 Å and 1 Zn at 2.37 Å (of which 1 Si is now 3.16 Å away), and lies 1.1 Å off the site, and one Zn atom has moved 1.0 Å towards the defect's site."], "on_the_method": {"known_error": "Twenty donors' levels were 0.13 eV from measured ones on average, but the eight deeper than 0.1 eV were 0.3 off and the worst 1.2."}}, "run_times": {"this_property": ["Our DFT code, r²SCAN single point (8 atoms, 60 k-points): 18 s on 4 vCPUs (AMD EPYC 7R13).", "Our DFT code, HSE06 single point with band energies (8 atoms, 5×5×5 k-mesh, bands at 2 k-points): 68 s on 16 vCPUs (AMD EPYC).", "Our DFT code, r²SCAN single point with band energies (8 atoms, 128 k-points, bands at 4 k-points): 18 s on 4 vCPUs (Intel Xeon 6975P-C).", "Our DFT code, r²SCAN DFPT Γ-point phonons, permittivity and Born charges with their ground state (8 atoms, 128 k-points, further k-points of its own for the field's response): 6 s on one H100 GPU.", "pydefect, finite-size charge corrections, 13 runs: 2 to 3 s each on 4 vCPUs, summing to 30 s.", "Its runs, timed or not, include those on the perfect crystal, and the semilocal search for the defect's structures."]}}